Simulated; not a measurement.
{"formula": "LaAs2", "space_group": "P2_1/c", "property": "point defect", "of": {"defect": "Ge on As's site", "site": ["As", "4e", 0.284, 0.6228, 0.4506]}, "method": {"name": "r²SCAN+rVV10 supercell at one k-point, searched from several starting structures in PBEsol, corrected for its size, and set against HSE06's band edges", "program": "VASP 6.6.1, with our DFT code for the band edges and the permittivity, and pydefect 0.10.1 for the correction", "known_error": "Twenty-four acceptors' levels were 0.26 eV from measured ones on average, and mostly too deep; formation energies were 0.5 eV off for Schottky and Frenkel pairs, nearly all in halides, and a like calculation of neutral oxygen vacancies was 0.8 eV off."}, "caution": "Some of these results are doubtful; see the notes after them.", "values": {"host_band_gap_eV": 0.4, "stable_charges": [0, -1], "transition_levels": [{"charges": "0/-1", "above_valence_band_eV": 0.14, "below_conduction_band_eV": 0.26}], "formation_energy_with_fermi_level_at_valence_band_top_eV": {"+1": 1.2, "0": 0.97, "-1": 1.11}, "formation_energy_with_fermi_level_in_mid_gap_eV": 0.91, "growth_for_these_energies": {"favours_the_defect": "most", "chemical_potentials_from_elements_at_0_K_eV": {"Ge": -0.02, "As": -0.09}, "in_equilibrium_with": ["solid LaAs from the Materials Project", "solid GeAs from the Materials Project"]}, "unpaired_electrons": {"0": 1, "-1": 0}}, "structure": {"cell": {"a": 4.24, "b": 6.935, "c": 10.683, "beta": 106.6}, "sites": [["La", "4e", 0.0877, 0.1847, 0.361], ["As", "4e", 0.284, 0.6228, 0.4506], ["As", "4e", 0.4649, 0.15, 0.6704]], "relaxed_in": "r²SCAN+rVV10", "starting_structure": "a calculated one from the Materials Project"}, "ground_state": {"method": "r²SCAN+rVV10", "program": "our DFT code", "energy_above_hull_meV_per_atom": 0, "magnetic_order": "none"}, "notes_on_the_results": {"notes": ["Charges from +1 to −1 were calculated, in a supercell of 48 atoms whose images lie 11.0 Å apart. There, at one mean-value k-point, away from Γ, VASP relaxed ten defect structures with PBEsol, and then, with r²SCAN+rVV10, the best at each charge that the defect held. A relaxation stops, often at its first step in the second functional, once it is predicted to gain under 4 meV more in the first or 8 meV in the second, and that gain is counted. One that runs out of steps may have up to 50 meV left. The size correction (after Kumagai and Oba) uses a static permittivity of 19 to 27 by axis. Of two sites it is on the one that is lowest at a charge of −1, by 0.41 eV in PBEsol. Its other charges were started only there, and on another site its levels may differ.", "Aligned by the mean electrostatic potential, HSE06's valence-band top lies 0.06 eV below r²SCAN+rVV10's, and its conduction-band bottom 0.06 eV above r²SCAN+rVV10's, whose gap is 0.28 eV with the supercell's settings. Unless it is said below, a deep level stays put while those edges move, so its depth changes by that edge's shift.", "No positive state was found to be stable in the gap (though the crossing (+1/0) lies only 0.23 eV inside the valence band).", "At a charge of −1, it has 2 As at 2.53 Å, where As had 2 As at 2.46 to 2.50 Å. At a charge of 0, with one unpaired electron and 34% of the atoms' spin on one Ge, it has 2 As at 2.47 to 2.52 Å, where As had 2 As at 2.46 to 2.50 Å.", "Much of the conduction-band bottom lies on La, whose 4f levels r²SCAN+rVV10 misplaces, so the defect's levels are less sure than usual.", "At a charge of +1, where it isn't stable, the last carriers may be the band's own, which only so small a cell holds near the defect. Only the nearest neighbours are listed, so longer bonds may be left out.", "The remaining notes are on the crystal's structure and ground state.", "In r²SCAN+rVV10, a gap as narrow as this crystal's is often half the real one, or less."]}, "run_times": {"this_property": ["Our DFT code, r²SCAN single point, 2 runs (12 atoms): 11 s (36 k-points) and 24 s (126 k-points) on 4 vCPUs (AMD EPYC).", "Our DFT code, r²SCAN single point with band energies, 2 runs (12 atoms, 72 k-points): 12 s (bands at 47 k-points) and 20 s (bands at 157 k-points) on 16 vCPUs (AMD EPYC).", "Our DFT code, r²SCAN single point with band energies (12 atoms, 72 k-points, bands at 10 k-points): 15 s on 4 vCPUs (AMD EPYC).", "Our DFT code, HSE06 single point with band energies (12 atoms, 48 k-points, bands at 7 k-points): 5.4 min on 16 vCPUs (Intel Xeon).", "Our DFT code, r²SCAN single point with band energies (12 atoms, 72 k-points, bands at 4 k-points): 26 s on 4 vCPUs (Intel Xeon).", "Our DFT code, r²SCAN DFPT Γ-point phonons, permittivity and Born charges with their ground state (12 atoms, 72 k-points, further k-points of its own for the field's response): 2.4 min on 16 vCPUs (Intel Xeon).", "pydefect, finite-size charge corrections, 9 runs: 2 to 3 s each on 4 vCPUs (AMD EPYC), summing to 19 s.", "Its runs, timed or not, include those on the perfect crystal, and any on an element, but not those behind its hull of competing phases."]}}